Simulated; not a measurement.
{"formula": "CrTiWO6", "space_group": "P4_2nm", "property": "dielectric response", "method": {"name": "r²SCAN+U (U = 1 eV on Cr, 1.4 eV on Ti and 3 eV on W) finite displacements for the vibrations and the Born charges, by forces and Berry phases, and HSE06 perturbation theory for the electronic permittivity, at 0 K, in its magnetic order", "program": "dft", "known_error": "In our tests of this method on magnetic insulators in which HSE06 gave a value, most of them with a U, the electronic permittivity was typically 5% from the measured one (12 crystals, whose mean errors reached 10%), and the static one typically 7% (15, many measured at room temperature, whose mean errors reached 21%), but no tested crystal had a moment on a 4d or 5d metal."}, "notes": ["Perturbation theory here doesn't take r²SCAN with spin, so the electronic permittivity is HSE06's, on the same structure.", "The indices and the reflectance, at normal incidence, hold well below the gap and above the vibrations, and the polarisability is by Clausius and Mossotti's relation. A single permittivity is a mean over directions, and the single index and the reflectance follow from the mean electronic permittivity. The principal indices are listed lowest first, and the birefringence is their spread.", "Tensors have x along a and y in the plane of a and b, and a Born tensor is that of the atom at its site's listed position, with a row for each direction of the field. An element's sites are numbered in the structure's order.", "The listed frequencies are harmonic, at Γ and transverse, with each degenerate set given once. Stability away from Γ wasn't calculated.", "The static permittivity is for a cell that keeps its shape, so it leaves out any part from a piezoelectric strain.", "The values leave out spin–orbit coupling.", "The remaining notes are on the crystal's structure and ground state.", "The gap in r²SCAN+U may be too narrow, but a U on Mo or W can also open a gap in a crystal that is really a metal.", "The magnetic orders were compared without spin–orbit coupling, which is strong on W, and can change which is lowest.", "r²SCAN+U can choose the wrong magnetic order, or give one to a crystal that really has none."], "caution": "Some of these results are doubtful; see the notes after them.", "values": {"static_permittivity": 34.8, "electronic_permittivity": 6.43, "ionic_permittivity": 28.3, "refractive_index": 2.54, "principal_refractive_indices": [2.459, 2.459, 2.684], "birefringence": 0.226, "reflectance_below_the_gap": 0.189, "electronic_polarisability_Å3_per_formula_unit": 14.7, "static_permittivity_tensor": [[35.9, 0, 0], [0, 35.9, 0], [0, 0, 32.5]], "electronic_permittivity_tensor": [[6.04, 0, 0], [0, 6.04, 0], [0, 0, 7.21]], "born_charges_e": [{"site": "Cr", "mean": 3.6, "tensor": [[3.53, -0.4, 0], [-0.4, 3.53, 0], [0, 0, 3.74]]}, {"site": "Ti", "mean": 6.46, "tensor": [[6.19, -0.83, 0], [-0.83, 6.19, 0], [0, 0, 7.01]]}, {"site": "W", "mean": 6.89, "tensor": [[6.77, -1.94, 0], [-1.94, 6.77, 0], [0, 0, 7.15]]}, {"site": "O1", "mean": -2.61, "tensor": [[-2.27, -1.04, -0.05], [-1.04, -2.27, -0.05], [0.32, 0.32, -3.31]]}, {"site": "O2", "mean": -2.82, "tensor": [[-2.81, -1.62, -0.47], [-1.62, -2.81, -0.47], [-0.64, -0.64, -2.83]]}, {"site": "O3", "mean": -3.05, "tensor": [[-3.16, -2.01, 0.32], [-2.01, -3.16, 0.32], [0.2, 0.2, -2.81]]}], "infrared_active_frequencies_cm-1": [80, 166, 232, 256, 284, 293, 302, 317, 339, 370, 401, 414, 462, 477, 523, 530, 531, 562, 608, 638, 712, 791], "permittivity_that_each_adds": [2.48, 0.5, 5.3, 6.27, 5.2, 1.21, 1.55, 0.31, 0.02, 0.71, 1.39, 0.19, 0.0, 0.8, 0.04, 0.25, 1.27, 0.74, 0.09, 0.01, 0.0, 0.0], "other_optical_frequencies_cm-1": [151, 156, 230, 265, 284, 323, 365, 390, 428, 481, 541, 620, 680, 715, 822], "highest_polar_longitudinal_frequency_cm-1": 801}, "structure": {"cell": {"a": 4.573, "c": 9.117}, "sites": [["Cr", "2a", 0, 0, 0], ["Ti", "2a", 0, 0, 0.3384], ["W", "2a", 0, 0, 0.6665], ["O", "4c", 0.196, 0.196, 0.4956], ["O", "4c", 0.1961, 0.1961, 0.833], ["O", "4c", 0.2016, 0.2016, 0.167]], "relaxed_in": "r²SCAN+U (U = 1 eV on Cr, 1.4 eV on Ti and 3 eV on W)", "starting_structure": "a calculated one from the Alexandria database"}, "ground_state": {"method": "r²SCAN+U", "program": "dft", "energy_above_hull_meV_per_atom": 6, "magnetic_order": "ferromagnetic"}, "notes_on_the_results": {"notes": ["Of the 28.3 that the ions add to the mean permittivity, 6.27 comes from the vibration at 256 cm⁻¹ (kinetic energy 47% Ti and 46% O), 5.30 from that at 232 cm⁻¹ (42% W, 42% O and 16% Cr) and 5.20 from that at 284 cm⁻¹ (48% O, 29% W and 15% Cr). The lowest vibration that adds 0.1 or more is at 80 cm⁻¹ (70% W and 29% Ti), and adds 2.48. The polar vibrations' mean frequency, weighted by what each adds and taken over inverse squares, is 198 cm⁻¹.", "The lowest optical vibration's kinetic energy is 70% W and 29% Ti, and the highest one's 100% O.", "Where the gap without exact exchange is narrow or closed, as it is here, HSE06's electronic permittivity can be far off.", "For comparison, the crystal was relaxed again and calculated wholly in PBEsol, with a U of 2.8 eV on Cr and 6.2 eV on W. Its volume there is 0.5% smaller. Its gap on the k-mesh is then 1.48 eV. That gives a mean electronic permittivity of 7.31 and a static one of 36.2, with the lowest vibration at 81 cm⁻¹. That relaxation, and any run in PBEsol with phonons or Berry phases, count in this record's times, but not in its values."]}, "run_times": {"this_property": ["r²SCAN+U finite-difference Γ-point phonons with their ground state (18 atoms, 128 k-points, spin-polarised): 4.6 min on 16 vCPUs (AMD EPYC).", "r²SCAN+U single point with Berry-phase polarisation, 22 runs (18 atoms, 256 k-points, spin-polarised): 17 to 73 s each on 16 vCPUs (AMD EPYC), summing to 14 min.", "HSE06 single point (18 atoms, 75 k-points, spin-polarised): 2.4 min on 16 vCPUs (AMD EPYC).", "HSE06 DFPT permittivity and Born charges with their ground state (18 atoms, 75 k-points, further k-points of its own for the field's response, spin-polarised): 5.4 min on 32 vCPUs (AMD EPYC).", "PBEsol+U single point, 5 runs (18 atoms, spin-polarised): from 7 s (32 k-points, light settings) to 29 s (192 k-points) on 4 vCPUs (Intel Xeon), summing to 68 s.", "PBEsol+U search for the lowest filling of the orbitals, 2 runs (18 atoms, 18 k-points, spin-polarised, light settings): 7 to 37 s each on 4 vCPUs (Intel Xeon).", "PBEsol+U relaxation (18 atoms, 75 k-points, spin-polarised, 7 steps): 40 s on 4 vCPUs (AMD EPYC).", "PBEsol+U single point with band energies, 2 runs (18 atoms, 192 k-points, spin-polarised): 16 s (bands at 35 k-points) and 19 s (bands at 60 k-points) on 16 vCPUs (AMD EPYC).", "PBEsol+U single point with band energies (18 atoms, 192 k-points, bands at 7 k-points, spin-polarised): 30 s on 4 vCPUs (Intel Xeon).", "PBEsol+U DFPT Γ-point phonons, permittivity and Born charges with their ground state (18 atoms, 72 k-points, further k-points of its own for the field's response, spin-polarised): 80 s on 16 vCPUs (AMD EPYC).", "Together these used 9.2 vCPU-hours."]}}